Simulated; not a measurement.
{"material": "amorphous SiO₂/largely crystalline HfO₂ with an oxide layer of 75% Sr and 25% Pr", "family": "dipole layers between amorphous silica and largely crystalline hafnia", "design": {"dopant": "Sr", "codopant": "Pr", "share": 25}, "added_cations_1e14_per_cm2": {"Pr": 1.81, "Sr": 5.44}, "method": "Learned potentials made this structure. NEP89 quenched the two films, and PET-MAD relaxed them, and then, with every mass set to 25 u, melted the middle of the stack at 5000 K, held it at 3200 K for 4.5 ps, cooled it to 1400 K in 9 ps and then to 100 K, and relaxed it. r²SCAN in our DFT code at 500 eV (PAW, Γ point, dipole correction) then relaxed it for up to 12 steps, towards 0.12 eV/Å. Atoms tagged 0 stayed where the potentials put them, and those tagged 2 moved as one body. The undoped stacks' and crystalline oxides' values were calculated beforehand in our DFT code, with the same PAW files. A threshold shift is the vacuum step of a blank, which is the same stack with a layer of HfO₂, less this stack's. The learned potential is poor for open 4f shells, so it melted La in place of Pr, and only the DFT relaxation tells the two apart. There Pr is trivalent, with its 4f electrons held in the core, so their levels are left out of the gap.", "check_against_measurements": "This method missed its check: for six elements, differences between mean shifts were 0.32 V off, where 0.25 was allowed and predicting no change gives 0.44. That supports a large change's direction, and not its size. The other quantities are unchecked. No measured shift was compared for Pr. Measured with Sr alone, in other stacks: the most negative of five caps of unknown dose (Kirsch et al., Applied Physics Letters, 2008), whose shifts were 0.25 to 0.6 V in size (Sivasubramani et al., VLSI Symposium 2007).", "limits": "There is no silicon channel, gate metal or fixed charge, and the layer was put at the interface by hand. The potentials have no explicit long-range electrostatics. PET-MAD's energies favour large dipoles more than r²SCAN's do, so it probably exaggerates differences between layers. The slab's free faces can set its gap. The melt's height is fixed by an assumed volume for each oxide, which the added thickness mostly repeats.", "note": "This is one small glass. Its step scatters from glass to glass by 0.6 to 1.2 V, depending on the layer, so only the mean of many is a prediction. A state's shares are as our DFT code divides it among the atoms, and another division would give other shares.", "caution": "Some of these results are doubtful; see the notes after them.", "zero_of_the_shifts": "The blank only adds HfO₂ to HfO₂, which should shift nothing, yet its vacuum step lies 0.26 ± 0.05 V from that of the stack with no layer, for an unknown cause. So the zero of these shifts is unsure by about that much, and those from the blank were mostly more negative than the measured ones.", "threshold_shift_of_all_cells_V": {"mean": -0.888, "standard_error": 0.077, "cells": 127, "mean_from_the_stack_with_no_layer": -0.621}, "r2SCAN": {"vacuum_step_hafnia_less_silica_eV": -1.577, "slab_gap_eV": 3.936, "highest_filled_state_shares": {"O": 0.95, "Si": 0.04, "Hf": 0.0, "Sr": 0.01, "Pr": 0.0}, "lowest_empty_state_shares": {"O": 0.56, "Si": 0.03, "Hf": 0.22, "Sr": 0.08, "Pr": 0.11}, "threshold_shift_V": -0.125, "largest_force_left_eV_per_angstrom": 0.109, "dopants": {"Pr": {"effective_coordination_number": 4.63, "oxygen_bond_angstrom": 2.383, "share_of_its_oxygens_on_Si": 0.9, "share_of_its_oxygens_on_Hf": 0.3}, "Sr": {"effective_coordination_number": 4.97, "oxygen_bond_angstrom": 2.508, "share_of_its_oxygens_on_Si": 0.75, "share_of_its_oxygens_on_Hf": 0.36}}, "Si_O_Si_bridges": 39, "oxygens_on_one_Si": 18, "O_O_bonds": 0}, "structure_from_the_learned_potentials": {"cell_angstrom": [10.5, 10.5, 29.0], "elements": "O O O O O Si Si Si Si O Si Si O O O O O O O O Si Si O O Si Si O O O O Si O O Si Si O O Si O O Si Si Si Si O Si O O O O O O Si Si O O O Si O O O O O Si O O O O O Si O O Hf O Hf Hf Hf Hf O O O O O O O O O O O Hf O O O O O O O O O O O O O O Hf Hf Hf O O O O O Hf Hf Hf O O O O O Hf Hf Hf Hf Hf Hf O Hf O Hf Hf O O O O O Hf Hf O O Hf O O O Sr Sr O O Sr O O Sr O Pr O O Pr Sr O O Sr", "tags": "01101001111001001110010101100011110000111111101110000111000000000011100122111121112121122122212112121221121221212121121212212222112211112122211211111111111111111", "positions_angstrom": [[1.5, 6.109, 8.517], [2.488, 3.639, 11.45], [2.775, 3.402, 14.074], [9.453, 1.032, 5.19], [1.955, 7.775, 11.7], [4.208, 8.184, 6.196], [9.647, 2.476, 5.985], [1.031, 7.098, 12.86], [4.942, 6.512, 13.408], [3.759, 9.384, 10.506], [8.263, 4.625, 9.304], [3.072, 6.487, 8.384], [7.533, 4.379, 7.887], [1.788, 5.667, 13.227], [8.498, 3.562, 5.572], [2.8, 2.696, 7.51], [2.256, 1.552, 9.811], [2.014, 1.239, 12.485], [4.549, 7.665, 12.278], [9.347, 2.106, 7.548], [7.524, 4.675, 6.3], [2.792, 4.418, 12.848], [7.769, 8.031, 7.629], [1.127, 8.171, 14.124], [6.704, 9.218, 7.659], [10.491, 6.581, 8.818], [9.954, 6.728, 12.728], [3.265, 4.152, 5.425], [8.193, 6.123, 5.916], [9.105, 8.671, 5.389], [1.732, 2.17, 11.216], [4.866, 2.739, 16.496], [9.158, 0.671, 9.717], [9.158, 1.966, 10.718], [9.963, 10.041, 5.702], [0.976, 9.902, 5.182], [5.645, 8.907, 6.474], [2.952, 1.328, 8.374], [5.604, 0.703, 11.018], [5.557, 10.451, 16.381], [0.097, 8.289, 15.466], [3.452, 7.889, 11.066], [8.104, 2.084, 13.618], [4.445, 1.171, 16.403], [9.751, 5.127, 9.001], [2.338, 2.895, 5.953], [8.4, 1.566, 12.066], [3.639, 6.767, 9.904], [7.424, 5.564, 10.303], [3.351, 7.867, 7.549], [0.69, 3.065, 5.821], [9.98, 10.101, 7.324], [4.397, 5.188, 6.063], [4.989, 10.315, 9.866], [6.017, 9.195, 9.168], [9.032, 8.152, 15.09], [5.934, 4.643, 5.86], [2.359, 10.478, 5.798], [3.961, 5.355, 7.632], [3.424, 9.337, 5.376], [2.252, 0.192, 7.43], [2.692, 1.472, 5.203], [4.458, 0.77, 8.638], [8.807, 7.499, 6.522], [10.143, 7.243, 7.385], [4.354, 6.725, 5.448], [10.115, 7.573, 9.976], [6.626, 1.567, 13.974], [8.261, 3.169, 10.082], [9.003, 0.622, 8.105], [7.481, 0.161, 7.676], [6.568, 6.303, 13.355], [3.991, 4.96, 23.389], [5.141, 3.209, 23.814], [8.277, 8.458, 19.706], [5.652, 3.379, 18.338], [0.32, 6.763, 18.413], [0.25, 10.175, 18.401], [10.391, 3.218, 23.818], [1.576, 10.204, 20.125], [4.355, 8.356, 18.096], [1.626, 3.254, 20.087], [2.699, 3.216, 23.764], [6.858, 3.315, 20.098], [5.461, 4.96, 22.0], [4.374, 5.14, 18.032], [4.157, 6.704, 20.023], [5.46, 8.462, 21.997], [10.387, 10.217, 23.812], [5.543, 10.103, 18.548], [7.946, 10.216, 23.763], [7.988, 8.466, 21.806], [5.462, 1.463, 21.995], [6.873, 10.167, 20.136], [2.696, 10.213, 23.76], [9.398, 10.199, 19.974], [6.859, 6.702, 20.156], [2.74, 1.468, 21.805], [9.254, 1.01, 17.838], [2.738, 8.467, 21.8], [1.689, 8.504, 18.198], [5.138, 10.212, 23.81], [5.136, 6.71, 23.812], [3.872, 0.85, 17.917], [5.599, 6.738, 18.599], [1.326, 10.218, 22.287], [2.823, 1.4, 19.665], [7.989, 4.964, 21.808], [10.387, 6.714, 23.814], [6.858, 8.451, 18.187], [7.944, 6.719, 23.763], [1.356, 1.459, 18.235], [6.58, 3.212, 22.288], [8.201, 1.405, 19.6], [1.33, 3.219, 22.289], [4.13, 10.171, 20.017], [9.374, 6.702, 19.926], [7.991, 1.468, 21.807], [6.889, 5.054, 18.105], [7.948, 3.216, 23.765], [3.012, 4.956, 19.704], [3.989, 8.461, 23.386], [9.239, 8.465, 23.391], [8.296, 4.931, 19.635], [6.576, 6.712, 22.288], [9.242, 4.964, 23.392], [2.695, 6.717, 23.756], [3.994, 1.462, 23.388], [1.606, 6.714, 20.116], [0.419, 3.368, 18.213], [6.577, 10.213, 22.288], [0.21, 8.467, 22.001], [4.104, 3.112, 19.588], [9.354, 3.112, 19.602], [0.8, 3.322, 16.26], [1.699, 5.036, 18.18], [9.243, 1.467, 23.392], [2.978, 8.451, 19.735], [0.212, 1.471, 22.001], [2.74, 4.962, 21.803], [1.324, 6.716, 22.285], [9.652, 5.064, 18.028], [4.273, 6.797, 14.837], [0.21, 4.966, 21.999], [3.094, 8.732, 16.025], [8.023, 10.386, 15.968], [0.611, 6.956, 16.286], [4.322, 5.082, 12.728], [6.43, 3.965, 11.787], [9.26, 1.443, 14.545], [0.504, 9.758, 16.102], [8.095, 7.767, 10.926], [0.148, 2.489, 11.028], [8.627, 5.863, 14.391], [8.165, 3.742, 13.562], [6.573, 1.481, 18.319], [1.095, 1.623, 14.816], [2.821, 4.888, 15.988], [3.343, 0.721, 15.299], [9.6, 8.448, 18.111], [4.477, 0.815, 13.059]]}, "structure_after_r2SCAN": {"cell_angstrom": [10.5, 10.5, 29.0], "elements": "O O O O O Si Si Si Si O Si Si O O O O O O O O Si Si O O Si Si O O O O Si O O Si Si O O Si O O Si Si Si Si O Si O O O O O O Si Si O O O Si O O O O O Si O O O O O Si O O Hf O Hf Hf Hf Hf O O O O O O O O O O O Hf O O O O O O O O O O O O O O Hf Hf Hf O O O O O Hf Hf Hf O O O O O Hf Hf Hf Hf Hf Hf O Hf O Hf Hf O O O O O Hf Hf O O Hf O O O Sr Sr O O Sr O O Sr O Pr O O Pr Sr O O Sr", "tags": "01101001111001001110010101100011110000111111101110000111000000000011100122111121112121122122212112121221121221212121121212212222112211112122211211111111111111111", "positions_angstrom": [[1.5, 6.109, 8.517], [2.533, 3.493, 11.363], [3.108, 3.106, 13.89], [9.453, 1.032, 5.19], [2.051, 7.562, 11.706], [4.208, 8.184, 6.196], [9.647, 2.476, 5.985], [1.158, 6.813, 12.84], [5.066, 6.318, 13.325], [3.813, 9.327, 10.568], [8.299, 4.61, 9.281], [3.072, 6.487, 8.384], [7.533, 4.379, 7.887], [1.96, 5.414, 13.244], [8.498, 3.562, 5.572], [2.8, 2.696, 7.51], [2.189, 1.452, 9.779], [1.924, 1.104, 12.429], [4.642, 7.533, 12.276], [9.347, 2.106, 7.548], [7.524, 4.675, 6.3], [2.97, 4.216, 12.746], [7.769, 8.031, 7.629], [1.227, 7.9, 14.098], [6.704, 9.218, 7.659], [10.491, 6.58, 8.819], [10.1, 6.394, 12.722], [3.265, 4.152, 5.425], [8.193, 6.123, 5.916], [9.105, 8.671, 5.389], [1.692, 2.073, 11.178], [4.866, 2.306, 16.349], [9.19, 0.634, 9.709], [9.157, 1.931, 10.688], [9.963, 10.041, 5.702], [0.976, 9.902, 5.182], [5.645, 8.907, 6.474], [2.952, 1.328, 8.374], [5.571, 0.752, 10.997], [5.526, 9.998, 16.203], [0.05, 8.051, 15.296], [3.539, 7.803, 11.074], [8.132, 1.915, 13.61], [4.449, 0.742, 16.256], [9.778, 5.107, 8.962], [2.338, 2.895, 5.953], [8.321, 1.555, 12.0], [3.711, 6.73, 9.874], [7.482, 5.509, 10.327], [3.351, 7.867, 7.549], [0.69, 3.065, 5.821], [9.98, 10.101, 7.324], [4.397, 5.188, 6.063], [4.991, 10.303, 9.871], [6.003, 9.202, 9.153], [9.022, 8.1, 14.784], [5.934, 4.643, 5.86], [2.359, 10.478, 5.798], [3.961, 5.355, 7.632], [3.424, 9.337, 5.376], [2.252, 0.192, 7.43], [2.692, 1.472, 5.203], [4.458, 0.77, 8.638], [8.807, 7.499, 6.522], [10.143, 7.243, 7.385], [4.354, 6.725, 5.448], [10.115, 7.531, 10.009], [6.699, 1.327, 14.023], [8.302, 3.13, 10.012], [9.003, 0.622, 8.105], [7.481, 0.161, 7.676], [6.687, 6.147, 13.305], [4.032, 4.514, 23.199], [5.182, 2.762, 23.624], [8.298, 8.04, 19.521], [5.68, 2.936, 18.17], [0.302, 6.338, 18.2], [0.269, 9.772, 18.225], [10.432, 2.772, 23.628], [1.608, 9.736, 19.916], [4.372, 7.916, 17.928], [1.654, 2.838, 19.892], [2.74, 2.77, 23.575], [6.889, 2.859, 19.91], [5.502, 4.514, 21.81], [4.404, 4.686, 17.882], [4.184, 6.265, 19.85], [5.501, 8.015, 21.808], [10.428, 9.771, 23.623], [5.562, 9.65, 18.38], [7.987, 9.77, 23.574], [8.029, 8.019, 21.616], [5.503, 1.017, 21.805], [6.901, 9.735, 19.948], [2.737, 9.767, 23.571], [9.42, 9.793, 19.796], [6.895, 6.253, 19.973], [2.781, 1.022, 21.616], [9.312, 0.666, 17.681], [2.779, 8.021, 21.611], [1.701, 8.016, 17.953], [5.179, 9.766, 23.62], [5.177, 6.264, 23.623], [3.883, 0.396, 17.756], [5.618, 6.297, 18.434], [1.367, 9.772, 22.098], [2.86, 0.958, 19.486], [8.03, 4.518, 21.618], [10.428, 6.268, 23.624], [6.873, 8.001, 18.02], [7.985, 6.272, 23.574], [1.398, 1.039, 18.068], [6.621, 2.766, 22.098], [8.229, 0.993, 19.42], [1.371, 2.772, 22.1], [4.158, 9.723, 19.847], [9.404, 6.268, 19.718], [8.032, 1.021, 21.617], [6.912, 4.606, 17.929], [7.989, 2.77, 23.575], [3.023, 4.528, 19.517], [4.03, 8.015, 23.196], [9.28, 8.019, 23.202], [8.324, 4.496, 19.447], [6.617, 6.266, 22.099], [9.283, 4.518, 23.202], [2.736, 6.271, 23.567], [4.035, 1.016, 23.199], [1.626, 6.282, 19.925], [0.448, 2.938, 18.038], [6.618, 9.767, 22.098], [0.252, 8.021, 21.812], [4.126, 2.658, 19.405], [9.391, 2.699, 19.452], [0.922, 2.932, 16.098], [1.713, 4.642, 17.984], [9.284, 1.021, 23.203], [2.979, 8.0, 19.527], [0.253, 1.025, 21.812], [2.781, 4.516, 21.614], [1.366, 6.27, 22.095], [9.66, 4.615, 17.825], [4.373, 6.463, 14.766], [0.251, 4.52, 21.81], [3.216, 8.383, 15.809], [7.966, 10.196, 15.776], [0.239, 6.579, 16.033], [4.461, 4.931, 12.549], [6.563, 3.815, 11.729], [9.324, 1.184, 14.411], [0.524, 9.461, 15.996], [8.194, 7.61, 11.172], [0.124, 2.472, 11.048], [8.744, 5.665, 14.454], [8.178, 3.555, 13.658], [6.614, 1.031, 18.11], [1.121, 1.205, 14.686], [2.977, 4.432, 15.864], [3.339, 0.339, 15.147], [9.61, 8.054, 17.951], [4.455, 0.953, 13.024]]}, "notes_on_the_results": {"known_limit": "Where our DFT code holds a lanthanide's 4f shell in the core, it uses pslibrary's PAW files with an added f projector. That projector was set by agreement with VASP, so a repeat in VASP isn't wholly independent. "}, "run_times": ["melt and quench of 2 cells with the learned potential PET-MAD, 64 runs (161 atoms): 2,069 to 5,123 s each on 4 vCPUs (AMD EPYC, Intel Xeon).", "r²SCAN relaxation in our DFT code, 127 runs (161 atoms): 134 to 1,292 s each on 16 vCPUs (AMD EPYC, Intel Xeon).", "HSE06 single point in our DFT code, 4 runs (161 atoms): 418 to 782 s each on 16 vCPUs (AMD EPYC, Intel Xeon)."]}